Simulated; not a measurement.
{"formula": "SrLa2Zn2Ga2", "space_group": "R-3m", "property": "orbital make-up of the electronic states", "method": {"name": "r²SCAN, with Löwdin's projections of the states", "program": "our DFT code", "known_error": "In our tests on 61 crystals, our DFT code and VASP agreed within 0.05 eV on a centre and 1 point on a share nine times in ten, but another choice of orbitals often changes a share by 10 to 60% of itself, and typically moves a centre by 0.1 eV, or by 0.3 for an early metal's d and 0.7 for a metal's p."}, "notes": ["Our DFT code projects the states on free atoms' orbitals, made orthogonal by Löwdin's method, and our own script averages over energy, so counts and shares are approximate.", "A shell's centre is the mean energy of the middle 80% of its filled states, over all its element's atoms, and its marks are the means around their 10% and 90% points. Its count includes its share of the bonds, so a formally empty shell has one too.", "In our tests against measurement (in arXiv:1505.05245 and arXiv:2007.11150), r²SCAN put the d states of Zn and Cd 1.6 to 3.2 eV too high.", "Energies are from the Fermi level, and states are counted down to −12 eV, or −17 for La 5d, Zn 3d, Ga 4s and Ga 4p. A shell may have gaps between its marks, so its centre is a mean and needn't be a level. Weight in a distant band can pull a mark far out, and the centre too.", "Densities of states are of both spins, and are converged to about 5%, except beside narrow peaks and in dips. Those at the Fermi level are averaged over about 0.1 eV, so beside a steep edge they take in its tail.", "The rest of the states lies in shells that aren't named, such as most elements' outer s, or in no orbital, as between the atoms. Most metals' empty p shells aren't projected on, so their neighbours' counts and shares take in part of that weight.", "The empty d shell of Sr is projected on for the shares, and not for the counts.", "The d shells of Sr and La are wide enough to take in part of the neighbours' states, so their weight in the filled states and at the Fermi level can be too high.", "The f shell of La is empty in the free atom, so its count is mixed in from other states, and its weight in the filled states and at the Fermi level depends much on the projection."], "structure": {"cell": {"a": 4.513, "c": 29.617}, "sites": [["Sr", "3a", 0, 0, 0], ["La", "6c", 0, 0, 0.1372], ["Zn", "6c", 0, 0, 0.4124], ["Ga", "6c", 0, 0, 0.2561]], "relaxed_in": "r²SCAN", "starting_structure": "a calculated one from the Alexandria database"}, "values": {"filled_shells": {"La 5d": {"electrons_per_atom": 2.5, "centre_eV": -2.15, "lower_mark_eV": -6.1, "upper_mark_eV": -0.6}, "La 4f": {"electrons_per_atom": 0.2, "centre_eV": -1.17, "lower_mark_eV": -3.5, "upper_mark_eV": -0.4}, "Zn 3d": {"electrons_per_atom": 9.9, "centre_eV": -7.61, "lower_mark_eV": -7.9, "upper_mark_eV": -7.4}, "Ga 4s": {"electrons_per_atom": 1.4, "centre_eV": -6.44, "lower_mark_eV": -8.1, "upper_mark_eV": -2.9}, "Ga 4p": {"electrons_per_atom": 3.0, "centre_eV": -1.99, "lower_mark_eV": -5.0, "upper_mark_eV": -0.7}}, "states_at_the_fermi_level_per_eV_per_atom": 0.2, "mean_states_per_eV_per_atom_in_ranges_from_the_fermi_level": {"−1.5 to 0 eV": 0.57, "−0.3 to 0 eV": 0.15, "0 to 0.3 eV": 0.61, "0 to 1.5 eV": 0.82}, "shares_at_the_fermi_level_percent": {"La 5d": 45, "Sr 4d": 19, "Ga 4p": 9, "La 4f": 8, "Ga 4s": 1, "Zn 3d": 1, "the rest": 17}, "states_at_the_fermi_level_per_eV_per_atom_of_its_element": {"Sr 4d": 0.26, "La 5d": 0.31, "La 4f": 0.057, "Zn 3d": 0.004, "Ga 4s": 0.007, "Ga 4p": 0.064}}, "ground_state": {"method": "r²SCAN", "program": "our DFT code", "energy_above_hull_meV_per_atom": 71, "magnetic_order": "none"}, "notes_on_the_results": {"notes": ["Within 1.5 eV of the Fermi level the density of states, per eV and atom and averaged over about 0.1 eV, is highest (1.34) at +1.25 eV. Within 1.5 eV of the Fermi level it is lowest (0.15) at −0.20 eV."]}, "run_times": {"this_property": ["Our DFT code, r²SCAN single point with density of states, 2 runs (7 atoms, 9×9×9 k-mesh, 17×17×17 k-mesh for the density of states): 49 to 52 s each on 16 vCPUs (Intel Xeon).", "Of these, the runs added for the analysis of the shells (methods run: r²SCAN) used 13 vCPU-minutes.", "Of these, the runs added for the analysis of the Fermi level (methods run: r²SCAN) used 14 vCPU-minutes.", "A calculation may also rest on runs that weren't added for it."]}}